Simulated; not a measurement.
{"material": "amorphous Al₂Ti₂O₇ on SiGe", "family": "amorphous insulators on silicon, germanium and other cubic channels", "design": {"channel": "SiGe", "host": "Al", "guest": "Ti", "share": 0.5, "nitrogen": 0}, "what": "one periodic stack of amorphous Al₂Ti₂O₇ and SiGe(001), with two interfaces", "formula": "Al24Ti24Ge44O100Si44", "method": "A stack is periodic, with two abrupt interfaces on SiGe(001), and has no native oxide, interlayer, hydrogen or fixed charge. The insulator has just enough extra anions to take the electrons of the faces' cut bonds. The channel is an unstrained, ordered cell of eight atoms, and not a random alloy. The insulator was melted and quenched between the faces by the learned potential PET-MAD, with every mass set to 25 u, under restraints that keep the channel whole, its back bonds free of anions, the anions apart and the film unpolarised. Then r²SCAN relaxed it for up to about eight steps at one k-point, with the channel's inner planes held, and lined up the two sides by the potentials at their atoms. The insulator's edges are medians over 6 cells of the glass alone, which PET-MAD quenched and r²SCAN relaxed. They are from PBE0 with 1/ε∞ of exact exchange, in one snapshot of PET-MAD's zero-point and 300 K vibrations. The channel's edges are HSE06's at r²SCAN's lattice, with the valence edge raised as spin–orbit coupling raises r²SCAN's. The code is our DFT code, but for the channel's lattice and spin–orbit shift and the glass's ε∞, which are VASP's.", "check_against_measurements": {"summary": "This method failed its check, against internal photoemission from one group on 12 channels and photoemission from seven groups on silicon. Between channels, a change in the insulator's conduction edge over the channel's valence edge was 0.68 eV off (root mean square), where 0.5 was allowed and predicting no change gives 0.70. A change of insulator was 0.69 eV off for electrons, against 0.64, and 0.87 for holes, against 0.92. Without silica, both were about twice as far off as predicting no change. Against internal photoemission, the conduction edges of insulators other than silica lay 0.5 eV too low on silicon, on average, and 0.5 eV too high on germanium. Barriers for holes were 0.7 eV too high on average, and Al₂O₃'s and HfO₂'s on silicon 0.9 to 2.3 eV too high. Nine of the alloy channels weren't compared, SiGe among them. The channel's gap, which the barrier for electrons subtracts, is unchecked, as are the density, the permittivity and the bonds.", "properties": {}}, "caveats": ["The potential feels no long-range field, and it sets where the ions near the interface end up, and so the interface's dipole. Melting eight pairs again in r²SCAN moved their mean barriers by up to 0.7 eV, and the standard errors leave that out.", "A stack has a gap if r²SCAN gives it over 0.3 eV at its one k-point. The others are averaged in, and the mean is unsound if they are the majority.", "By our own rule, a cell is partly crystallised if its cations' strongest Bragg peak is over half a perfect crystal's. Glassy ones have 0.15 to 0.4 of it, and some lie between.", "The hybrid's gaps of these glasses can miss those of real films by about 2 eV either way. Silica's is 9.9 eV against a measured 8.9 (Afanas'ev and Stesmans, 2000)."], "this_stack": {"electron_barrier_ev": 1.516, "hole_barrier_ev": 3.174, "r2scan_gap_at_one_k_point_ev": 0.437}, "mean_of_all_stacks": {"electron_barrier_ev": 1.035, "hole_barrier_ev": 3.654, "percent_with_a_gap": 80.0}, "partly_crystallised": false, "strongest_bragg_peak_of_the_cations": 0.188, "mean_atom_of_the_channel_faces": {"bonds_to_insulator_anions": 1.875, "bonds_to_insulator_cations": 0.0, "bonds_along_the_face": 0.0, "share_with_under_four_bonds": 0.125}, "largest_force_left_ev_angstrom": 0.424, "quench_ps": 13.8, "structure_from_learned_potential": {"lattice_angstrom": [[11.106, 0.0, 0.0], [0.0, 11.106, 0.0], [0.0, 0.0, 31.907]], "sites_fractional": [["Si", 0.9825, 0.988, 0.4361], ["Ge", 0.2576, 0.2772, 0.4302], ["Si", 0.9816, 0.4851, 0.4386], ["Ge", 0.2623, 0.7935, 0.4403], ["Si", 0.4874, 0.9922, 0.4394], ["Ge", 0.7635, 0.2753, 0.4308], ["Si", 0.4825, 0.4721, 0.4461], ["Ge", 0.7679, 0.78, 0.4409], ["Si", 0.1164, 0.3894, 0.3898], ["Ge", 0.381, 0.1267, 0.3931], ["Si", 0.1195, 0.8838, 0.3912], ["Ge", 0.3834, 0.6302, 0.4014], ["Si", 0.6152, 0.3863, 0.3926], ["Ge", 0.8804, 0.1271, 0.3911], ["Si", 0.6267, 0.8876, 0.3941], ["Ge", 0.8837, 0.6366, 0.3958], ["Si", 0.0051, 0.2523, 0.3481], ["Ge", 0.2492, 0.0058, 0.3486], ["Si", 0.0064, 0.7517, 0.3486], ["Ge", 0.2542, 0.5118, 0.3507], ["Si", 0.5038, 0.2523, 0.349], ["Ge", 0.7493, 0.0051, 0.3483], ["Si", 0.5054, 0.752, 0.3522], ["Ge", 0.7498, 0.5093, 0.3507], ["Si", 0.1223, 0.125, 0.3046], ["Ge", 0.3778, 0.375, 0.3046], ["Si", 0.1223, 0.625, 0.3046], ["Ge", 0.3778, 0.875, 0.3046], ["Si", 0.6223, 0.125, 0.3046], ["Ge", 0.8778, 0.375, 0.3046], ["Si", 0.6223, 0.625, 0.3046], ["Ge", 0.8778, 0.875, 0.3046], ["Si", 0.0027, 0.0, 0.2611], ["Ge", 0.2472, 0.25, 0.2611], ["Si", 0.0027, 0.5, 0.2611], ["Ge", 0.2472, 0.75, 0.2611], ["Si", 0.5027, 0.0, 0.2611], ["Ge", 0.7472, 0.25, 0.2611], ["Si", 0.5027, 0.5, 0.2611], ["Ge", 0.7472, 0.75, 0.2611], ["Si", 0.1223, 0.375, 0.2175], ["Ge", 0.3778, 0.125, 0.2175], ["Si", 0.1223, 0.875, 0.2175], ["Ge", 0.3778, 0.625, 0.2175], ["Si", 0.6223, 0.375, 0.2175], ["Ge", 0.8778, 0.125, 0.2175], ["Si", 0.6223, 0.875, 0.2175], ["Ge", 0.8778, 0.625, 0.2175], ["Si", 0.0027, 0.25, 0.174], ["Ge", 0.2472, 0.0, 0.174], ["Si", 0.0027, 0.75, 0.174], ["Ge", 0.2472, 0.5, 0.174], ["Si", 0.5027, 0.25, 0.174], ["Ge", 0.7472, 0.0, 0.174], ["Si", 0.5027, 0.75, 0.174], ["Ge", 0.7472, 0.5, 0.174], ["Si", 0.1223, 0.125, 0.1305], ["Ge", 0.3778, 0.375, 0.1305], ["Si", 0.1223, 0.625, 0.1305], ["Ge", 0.3778, 0.875, 0.1305], ["Si", 0.6223, 0.125, 0.1305], ["Ge", 0.8778, 0.375, 0.1305], ["Si", 0.6223, 0.625, 0.1305], ["Ge", 0.8778, 0.875, 0.1305], ["Si", 0.006, 0.0002, 0.0882], ["Ge", 0.2535, 0.2393, 0.0862], ["Si", 0.0053, 0.4982, 0.0879], ["Ge", 0.2496, 0.7459, 0.0873], ["Si", 0.5062, 0.9964, 0.0851], ["Ge", 0.7446, 0.2474, 0.0884], ["Si", 0.504, 0.5009, 0.0866], ["Ge", 0.7474, 0.7434, 0.0847], ["Si", 0.1184, 0.3633, 0.0473], ["Ge", 0.3837, 0.1169, 0.0397], ["Si", 0.1333, 0.8809, 0.0464], ["Ge", 0.376, 0.6216, 0.0428], ["Si", 0.6207, 0.369, 0.045], ["Ge", 0.875, 0.1218, 0.0476], ["Si", 0.6136, 0.8611, 0.04], ["Ge", 0.8846, 0.6167, 0.0425], ["Si", 0.9809, 0.2565, 0.0045], ["Ge", 0.2654, 0.9761, 0.992], ["Si", 0.9926, 0.7734, 0.0074], ["Ge", 0.2572, 0.4718, 0.0034], ["Si", 0.4811, 0.2723, 0.9987], ["Ge", 0.7689, 0.9765, 0.0036], ["Si", 0.4736, 0.7501, 0.9932], ["Ge", 0.7728, 0.4634, 0.0014], ["O", 0.4807, 0.6751, 0.7395], ["O", 0.9543, 0.4599, 0.7236], ["O", 0.309, 0.4357, 0.6369], ["O", 0.0492, 0.1748, 0.9709], ["O", 0.0877, 0.0037, 0.5512], ["O", 0.8922, 0.9345, 0.8363], ["O", 0.6665, 0.6492, 0.883], ["O", 0.0415, 0.4434, 0.8671], ["O", 0.5651, 0.328, 0.8124], ["O", 0.9185, 0.073, 0.6134], ["O", 0.9483, 0.6726, 0.8356], ["Ti", 0.4496, 0.2088, 0.7927], ["Ti", 0.7674, 0.0454, 0.597], ["O", 0.773, 0.8774, 0.59], ["O", 0.3277, 0.9089, 0.5777], ["Ti", 0.0294, 0.2959, 0.695], ["O", 0.1053, 0.1505, 0.662], ["Al", 0.2592, 0.4403, 0.754], ["O", 0.1296, 0.9121, 0.822], ["Ti", 0.5541, 0.2248, 0.5932], ["O", 0.7577, 0.0197, 0.9513], ["O", 0.1722, 0.2939, 0.9104], ["O", 0.6847, 0.6359, 0.5934], ["Ti", 0.4457, 0.4398, 0.8393], ["O", 0.2886, 0.1507, 0.8086], ["Ti", 0.0056, 0.7185, 0.9107], ["O", 0.2407, 0.0688, 0.7336], ["Al", 0.8547, 0.0841, 0.7504], ["Ti", 0.4671, 0.387, 0.6727], ["O", 0.8797, 0.8611, 0.0001], ["O", 0.7503, 0.0714, 0.7061], ["O", 0.6406, 0.7455, 0.6658], ["Al", 0.5363, 0.9605, 0.8442], ["Al", 0.2161, 0.904, 0.5363], ["O", 0.3612, 0.9022, 0.7698], ["O", 0.3992, 0.8782, 0.4436], ["O", 0.2808, 0.0624, 0.5175], ["O", 0.3515, 0.379, 0.7962], ["O", 0.4143, 0.7796, 0.6279], ["O", 0.8412, 0.8358, 0.6743], ["Ti", 0.7217, 0.2778, 0.8274], ["Al", 0.0785, 0.6462, 0.5888], ["O", 0.7011, 0.4911, 0.955], ["O", 0.9315, 0.6798, 0.604], ["O", 0.1938, 0.5089, 0.9549], ["O", 0.3044, 0.7293, 0.8151], ["O", 0.7973, 0.4248, 0.8361], ["Ti", 0.8107, 0.9813, 0.8987], ["O", 0.5308, 0.8138, 0.8203], ["O", 0.8822, 0.8938, 0.4528], ["O", 0.1781, 0.6556, 0.634], ["Ti", 0.0793, 0.0739, 0.6026], ["O", 0.1901, 0.5511, 0.7167], ["O", 0.7554, 0.137, 0.5525], ["O", 0.1712, 0.0707, 0.8871], ["Ti", 0.1752, 0.4492, 0.9016], ["Al", 0.8187, 0.2603, 0.526], ["O", 0.8339, 0.4149, 0.5507], ["O", 0.1977, 0.261, 0.4811], ["Ti", 0.5201, 0.6521, 0.6146], ["Al", 0.9504, 0.8372, 0.7145], ["O", 0.6383, 0.3396, 0.6919], ["O", 0.1574, 0.7654, 0.5663], ["Al", 0.2511, 0.7979, 0.6106], ["O", 0.691, 0.1765, 0.6273], ["Ti", 0.1281, 0.1506, 0.5136], ["Ti", 0.6309, 0.6839, 0.8312], ["O", 0.7133, 0.5617, 0.7221], ["O", 0.9105, 0.8533, 0.9096], ["Ti", 0.4128, 0.009, 0.7254], ["Ti", 0.9065, 0.5264, 0.8605], ["Al", 0.9888, 0.4262, 0.5317], ["O", 0.7518, 0.7354, 0.7971], ["O", 0.0901, 0.8951, 0.7038], ["O", 0.0009, 0.1465, 0.7365], ["O", 0.3755, 0.9668, 0.8572], ["O", 0.5281, 0.4356, 0.8957], ["Al", 0.7375, 0.4801, 0.59], ["Al", 0.2088, 0.6159, 0.8351], ["Ti", 0.0341, 0.0247, 0.8471], ["Al", 0.429, 0.7576, 0.7795], ["O", 0.5182, 0.5477, 0.6621], ["O", 0.0196, 0.5105, 0.4865], ["Al", 0.0527, 0.5716, 0.7465], ["Ti", 0.7955, 0.4491, 0.6952], ["O", 0.4578, 0.5731, 0.5741], ["Ti", 0.145, 0.1671, 0.768], ["Al", 0.4423, 0.9498, 0.6166], ["O", 0.5439, 0.2304, 0.9563], ["Al", 0.0776, 0.1672, 0.9175], ["O", 0.208, 0.8184, 0.4899], ["O", 0.4187, 0.2261, 0.8748], ["O", 0.1414, 0.6686, 0.8821], ["O", 0.1578, 0.9398, 0.6281], ["Ti", 0.2126, 0.3746, 0.5914], ["O", 0.5977, 0.9665, 0.6402], ["Al", 0.4744, 0.4289, 0.5436], ["O", 0.4952, 0.0648, 0.5783], ["Ti", 0.1774, 0.011, 0.682], ["O", 0.7904, 0.176, 0.7896], ["Ti", 0.8971, 0.7997, 0.8006], ["O", 0.2975, 0.5018, 0.8637], ["O", 0.3593, 0.9894, 0.6692], ["O", 0.7281, 0.2489, 0.4825], ["O", 0.9446, 0.1014, 0.8938], ["Al", 0.5871, 0.6381, 0.7036], ["O", 0.0916, 0.3979, 0.6562], ["O", 0.3708, 0.3812, 0.4441], ["O", 0.0839, 0.4888, 0.5718], ["O", 0.5213, 0.4871, 0.4939], ["O", 0.3791, 0.8562, 0.9837], ["O", 0.884, 0.9252, 0.7551], ["O", 0.1517, 0.5371, 0.7905], ["O", 0.517, 0.0519, 0.4836], ["O", 0.6824, 0.2243, 0.8786], ["Ti", 0.7966, 0.7474, 0.6215], ["Al", 0.282, 0.8898, 0.8192], ["Ti", 0.6714, 0.9113, 0.6851], ["O", 0.1542, 0.3165, 0.7428], ["O", 0.9786, 0.7132, 0.7495], ["O", 0.4788, 0.2567, 0.5393], ["O", 0.5369, 0.0875, 0.812], ["O", 0.906, 0.5903, 0.9134], ["O", 0.4576, 0.2533, 0.6361], ["O", 0.049, 0.1527, 0.8148], ["O", 0.5565, 0.9215, 0.7241], ["O", 0.38, 0.4024, 0.7169], ["Al", 0.3097, 0.1165, 0.8637], ["O", 0.0592, 0.73, 0.9654], ["Al", 0.4337, 0.1057, 0.5267], ["O", 0.1552, 0.2168, 0.5788], ["O", 0.3131, 0.4035, 0.5527], ["Al", 0.5986, 0.5621, 0.9234], ["O", 0.8858, 0.3541, 0.9862], ["O", 0.0522, 0.0643, 0.4712], ["Al", 0.548, 0.2728, 0.9035], ["O", 0.875, 0.3878, 0.4403], ["O", 0.7996, 0.4839, 0.6412], ["O", 0.5209, 0.6687, 0.9554], ["O", 0.5136, 0.5729, 0.8188], ["Al", 0.198, 0.5216, 0.6635], ["O", 0.6641, 0.9507, 0.8756], ["O", 0.6061, 0.3912, 0.5811], ["O", 0.9809, 0.2652, 0.5229], ["O", 0.8656, 0.2795, 0.6861], ["O", 0.3761, 0.37, 0.989], ["Al", 0.7228, 0.2086, 0.6797], ["O", 0.4606, 0.1604, 0.7379]]}, "structure_after_r2scan": {"lattice_angstrom": [[11.106, 0.0, 0.0], [0.0, 11.106, 0.0], [0.0, 0.0, 31.907]], "sites_fractional": [["Si", 0.9852, 0.9882, 0.435], ["Ge", 0.2549, 0.2757, 0.4302], ["Si", 0.9762, 0.4871, 0.4362], ["Ge", 0.2616, 0.7934, 0.4372], ["Si", 0.4913, 0.9878, 0.4371], ["Ge", 0.7609, 0.2745, 0.4296], ["Si", 0.4811, 0.472, 0.4426], ["Ge", 0.7687, 0.7815, 0.455], ["Si", 0.1166, 0.3896, 0.3888], ["Ge", 0.38, 0.1261, 0.392], ["Si", 0.1178, 0.8822, 0.3894], ["Ge", 0.3822, 0.6304, 0.3994], ["Si", 0.6162, 0.3867, 0.3908], ["Ge", 0.8783, 0.1248, 0.3905], ["Si", 0.6364, 0.8766, 0.3945], ["Ge", 0.8699, 0.6466, 0.396], ["Si", 0.0034, 0.2517, 0.3483], ["Ge", 0.2489, 0.0038, 0.3482], ["Si", 0.0023, 0.7487, 0.3487], ["Ge", 0.2543, 0.5099, 0.35], ["Si", 0.5033, 0.2526, 0.3487], ["Ge", 0.7473, 0.0013, 0.3482], ["Si", 0.5068, 0.7534, 0.352], ["Ge", 0.7519, 0.5093, 0.3501], ["Si", 0.1223, 0.125, 0.3046], ["Ge", 0.3778, 0.375, 0.3046], ["Si", 0.1223, 0.625, 0.3046], ["Ge", 0.3778, 0.875, 0.3046], ["Si", 0.6223, 0.125, 0.3046], ["Ge", 0.8778, 0.375, 0.3046], ["Si", 0.6223, 0.625, 0.3046], ["Ge", 0.8778, 0.875, 0.3046], ["Si", 0.0027, 0.0, 0.2611], ["Ge", 0.2472, 0.25, 0.2611], ["Si", 0.0027, 0.5, 0.2611], ["Ge", 0.2472, 0.75, 0.2611], ["Si", 0.5027, 0.0, 0.2611], ["Ge", 0.7472, 0.25, 0.2611], ["Si", 0.5027, 0.5, 0.2611], ["Ge", 0.7472, 0.75, 0.2611], ["Si", 0.1223, 0.375, 0.2175], ["Ge", 0.3778, 0.125, 0.2175], ["Si", 0.1223, 0.875, 0.2175], ["Ge", 0.3778, 0.625, 0.2175], ["Si", 0.6223, 0.375, 0.2175], ["Ge", 0.8778, 0.125, 0.2175], ["Si", 0.6223, 0.875, 0.2175], ["Ge", 0.8778, 0.625, 0.2175], ["Si", 0.0027, 0.25, 0.174], ["Ge", 0.2472, 0.0, 0.174], ["Si", 0.0027, 0.75, 0.174], ["Ge", 0.2472, 0.5, 0.174], ["Si", 0.5027, 0.25, 0.174], ["Ge", 0.7472, 0.0, 0.174], ["Si", 0.5027, 0.75, 0.174], ["Ge", 0.7472, 0.5, 0.174], ["Si", 0.1223, 0.125, 0.1305], ["Ge", 0.3778, 0.375, 0.1305], ["Si", 0.1223, 0.625, 0.1305], ["Ge", 0.3778, 0.875, 0.1305], ["Si", 0.6223, 0.125, 0.1305], ["Ge", 0.8778, 0.375, 0.1305], ["Si", 0.6223, 0.625, 0.1305], ["Ge", 0.8778, 0.875, 0.1305], ["Si", 0.0041, 0.0017, 0.0879], ["Ge", 0.2507, 0.2429, 0.0861], ["Si", 0.006, 0.4969, 0.0875], ["Ge", 0.2523, 0.743, 0.088], ["Si", 0.508, 0.9939, 0.0853], ["Ge", 0.7475, 0.2454, 0.0874], ["Si", 0.5036, 0.4994, 0.0862], ["Ge", 0.7471, 0.7436, 0.0854], ["Si", 0.117, 0.3638, 0.0444], ["Ge", 0.3914, 0.128, 0.0404], ["Si", 0.1189, 0.8662, 0.0471], ["Ge", 0.3734, 0.6187, 0.0415], ["Si", 0.623, 0.3696, 0.0439], ["Ge", 0.8795, 0.123, 0.0439], ["Si", 0.6162, 0.8606, 0.0393], ["Ge", 0.8807, 0.6145, 0.0434], ["Si", 0.9819, 0.2614, 0.9998], ["Ge", 0.2804, 0.9598, 0.0111], ["Si", 0.9839, 0.7609, 0.0042], ["Ge", 0.2566, 0.4687, 0.0007], ["Si", 0.4878, 0.2786, 0.9961], ["Ge", 0.7711, 0.9734, 0.0036], ["Si", 0.4732, 0.752, 0.9956], ["Ge", 0.7719, 0.466, 0.0006], ["O", 0.471, 0.6894, 0.7357], ["O", 0.9444, 0.4648, 0.7299], ["O", 0.296, 0.4364, 0.6368], ["O", 0.0516, 0.1921, 0.9627], ["O", 0.0925, 0.0029, 0.5478], ["O", 0.9202, 0.8987, 0.8306], ["O", 0.6507, 0.6795, 0.8866], ["O", 0.066, 0.4439, 0.8694], ["O", 0.5755, 0.3467, 0.8095], ["O", 0.9175, 0.0692, 0.6103], ["O", 0.9614, 0.6266, 0.8065], ["Ti", 0.4519, 0.2263, 0.7925], ["Ti", 0.766, 0.0427, 0.5941], ["O", 0.7723, 0.8765, 0.5832], ["O", 0.3321, 0.9072, 0.5739], ["Ti", 0.0134, 0.3276, 0.7049], ["O", 0.1195, 0.1429, 0.6536], ["Al", 0.2576, 0.4512, 0.7546], ["O", 0.1471, 0.9456, 0.8057], ["Ti", 0.5518, 0.2285, 0.5911], ["O", 0.7511, 0.0249, 0.9516], ["O", 0.2003, 0.2576, 0.8955], ["O", 0.6818, 0.6372, 0.5903], ["Ti", 0.4589, 0.4565, 0.837], ["O", 0.2896, 0.1679, 0.807], ["Ti", 0.9959, 0.7246, 0.907], ["O", 0.2471, 0.085, 0.7287], ["Al", 0.8553, 0.0871, 0.7444], ["Ti", 0.4547, 0.3937, 0.6701], ["O", 0.8826, 0.8604, 0.9949], ["O", 0.7521, 0.0761, 0.7002], ["O", 0.6421, 0.7481, 0.6638], ["Al", 0.5414, 0.9836, 0.8419], ["Al", 0.2184, 0.903, 0.5335], ["O", 0.3713, 0.921, 0.7667], ["O", 0.397, 0.8791, 0.4384], ["O", 0.2846, 0.0634, 0.514], ["O", 0.3615, 0.3952, 0.7953], ["O", 0.4134, 0.7806, 0.6259], ["O", 0.8437, 0.8449, 0.6665], ["Ti", 0.7224, 0.2689, 0.8239], ["Al", 0.0795, 0.6455, 0.5862], ["O", 0.7091, 0.5086, 0.9537], ["O", 0.9296, 0.6781, 0.5986], ["O", 0.1988, 0.4854, 0.9486], ["O", 0.3125, 0.7536, 0.8151], ["O", 0.8198, 0.4036, 0.8317], ["Ti", 0.8086, 0.9903, 0.9002], ["O", 0.5347, 0.8393, 0.8161], ["O", 0.8877, 0.8968, 0.4541], ["O", 0.174, 0.6555, 0.6324], ["Ti", 0.0803, 0.0713, 0.6011], ["O", 0.1742, 0.552, 0.7174], ["O", 0.7557, 0.1329, 0.5491], ["O", 0.1651, 0.0492, 0.8824], ["Ti", 0.204, 0.4248, 0.8964], ["Al", 0.8188, 0.2608, 0.5256], ["O", 0.8337, 0.4141, 0.551], ["O", 0.202, 0.2678, 0.4819], ["Ti", 0.5173, 0.6537, 0.6111], ["Al", 0.953, 0.849, 0.7063], ["O", 0.6302, 0.3449, 0.688], ["O", 0.1616, 0.7614, 0.5631], ["Al", 0.2519, 0.797, 0.6079], ["O", 0.6902, 0.1828, 0.6235], ["Ti", 0.1315, 0.1505, 0.5126], ["Ti", 0.6276, 0.7107, 0.8341], ["O", 0.6983, 0.5662, 0.722], ["O", 0.9042, 0.8592, 0.9096], ["Ti", 0.4179, 0.0254, 0.7224], ["Ti", 0.9291, 0.5141, 0.8478], ["Al", 0.9868, 0.4248, 0.5308], ["O", 0.7512, 0.7311, 0.7979], ["O", 0.0922, 0.9103, 0.7015], ["O", 0.0003, 0.1565, 0.7329], ["O", 0.3824, 0.9957, 0.8552], ["O", 0.5378, 0.449, 0.894], ["Al", 0.735, 0.4824, 0.5886], ["Al", 0.22, 0.6371, 0.835], ["Ti", 0.0407, 0.0162, 0.8403], ["Al", 0.4329, 0.7741, 0.777], ["O", 0.5111, 0.5521, 0.6594], ["O", 0.008, 0.5085, 0.4848], ["Al", 0.0444, 0.5832, 0.7539], ["Ti", 0.777, 0.4533, 0.6945], ["O", 0.4543, 0.5749, 0.5709], ["Ti", 0.1449, 0.1661, 0.7667], ["Al", 0.4435, 0.9522, 0.6135], ["O", 0.5442, 0.2369, 0.9526], ["Al", 0.0761, 0.1573, 0.9106], ["O", 0.2085, 0.8198, 0.4867], ["O", 0.4246, 0.2506, 0.869], ["O", 0.1207, 0.7067, 0.8711], ["O", 0.1612, 0.9328, 0.6248], ["Ti", 0.2121, 0.373, 0.5894], ["O", 0.6042, 0.966, 0.6344], ["Al", 0.4746, 0.4294, 0.5404], ["O", 0.4941, 0.0695, 0.5758], ["Ti", 0.1888, 0.0151, 0.6774], ["O", 0.7904, 0.1689, 0.7857], ["Ti", 0.8974, 0.7899, 0.7896], ["O", 0.3069, 0.523, 0.8639], ["O", 0.369, 0.9992, 0.6651], ["O", 0.7283, 0.2643, 0.482], ["O", 0.94, 0.0982, 0.8883], ["Al", 0.5776, 0.6457, 0.7008], ["O", 0.0766, 0.4006, 0.6599], ["O", 0.3751, 0.3757, 0.4387], ["O", 0.0852, 0.4867, 0.5699], ["O", 0.5171, 0.4894, 0.4906], ["O", 0.3727, 0.8572, 0.9833], ["O", 0.8763, 0.9256, 0.7485], ["O", 0.1719, 0.5509, 0.7912], ["O", 0.52, 0.048, 0.4814], ["O", 0.6843, 0.2275, 0.8766], ["Ti", 0.7967, 0.7503, 0.6164], ["Al", 0.2951, 0.916, 0.8164], ["Ti", 0.6738, 0.9147, 0.6809], ["O", 0.1521, 0.3235, 0.7472], ["O", 0.9767, 0.722, 0.7379], ["O", 0.4809, 0.2583, 0.5357], ["O", 0.5524, 0.1122, 0.811], ["O", 0.8924, 0.605, 0.8926], ["O", 0.4519, 0.2603, 0.633], ["O", 0.0434, 0.1563, 0.8131], ["O", 0.5596, 0.9342, 0.7194], ["O", 0.3732, 0.4126, 0.7155], ["Al", 0.2987, 0.1459, 0.8639], ["O", 0.0444, 0.7067, 0.9621], ["Al", 0.4363, 0.1071, 0.5237], ["O", 0.1541, 0.2164, 0.5744], ["O", 0.3147, 0.4024, 0.5517], ["Al", 0.5997, 0.5756, 0.924], ["O", 0.8831, 0.3578, 0.9833], ["O", 0.0592, 0.0698, 0.4675], ["Al", 0.5532, 0.2856, 0.9006], ["O", 0.8783, 0.3835, 0.4304], ["O", 0.7907, 0.4893, 0.6408], ["O", 0.5125, 0.671, 0.9568], ["O", 0.5173, 0.5963, 0.8176], ["Al", 0.1838, 0.5234, 0.6642], ["O", 0.6727, 0.9592, 0.8707], ["O", 0.6035, 0.3947, 0.5784], ["O", 0.9791, 0.2658, 0.5205], ["O", 0.8542, 0.2906, 0.6891], ["O", 0.3759, 0.3675, 0.9867], ["Al", 0.7189, 0.2151, 0.6762], ["O", 0.4653, 0.1755, 0.7377]]}, "definitions": "The barrier for holes is the channel's valence edge less the insulator's, and that for electrons is the insulator's conduction edge less the channel's. By our own rule, the glass's valence edge passes over one filled level for every 20 anions, which in oxides usually puts it 0.2 to 0.7 eV under the highest, and with nitrogen can put it further. Its conduction edge passes over up to as many empty levels that are spread over fewer than ten atoms.", "run_times": ["r²SCAN and HSE06 on the channel's crystal in our DFT code (8 atoms): 40 s on 16 vCPUs (AMD EPYC).", "melt, quench and vibrations of the glass with PET-MAD, 6 runs (110 atoms): 818 to 1,363 s each on 4 vCPUs (Intel Xeon).", "r²SCAN relaxation of the glass in our DFT code, 6 runs (110 atoms): 114 to 442 s each on 16 vCPUs (AMD EPYC, Intel Xeon).", "levels of the glass in our DFT code, once with HSE06 and twice with dielectric-dependent PBE0, 6 runs (110 atoms): 258 to 387 s each on 16 vCPUs (AMD EPYC, Intel Xeon).", "melt and quench of the insulator on the channel with PET-MAD, 10 runs (236 atoms): 1,101 to 1,605 s each on 16 vCPUs (AMD EPYC).", "r²SCAN relaxation of the stack in our DFT code, 10 runs (236 atoms): 175 to 924 s each on 16 vCPUs (AMD EPYC, Intel Xeon)."]}